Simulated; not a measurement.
{"material": "amorphous Ta₀.₆Ho₀.₄O₂.₁ on 4H-SiC", "family": "amorphous insulators on GaN and silicon carbide", "design": {"channel": "4H-SiC", "host": "Ta", "guest": "Ho", "share": 0.4, "nitrogen": 0}, "what": "one periodic stack of amorphous Ta₀.₆Ho₀.₄O₂.₁ and 4H-SiC(0001), with two interfaces", "formula": "Ho12Ta18C120H24O75Si120", "method": "Quenched from the melt with the learned potential PET-MAD, and partly relaxed in r²SCAN (our DFT code) with the channel's inner planes held. The barriers use this stack's line-up, HSE06 edges for the channel, and dielectric-dependent PBE0 edges for the vibrating glass. The channel is two mirrored halves, whose backs are capped with hydrogen and face each other across a gap.", "check_against_measurements": {"summary": "Barriers for holes were compared with 18 photoemission values from three groups, mostly of simple oxides on GaN. A change of insulator within one group's values was 0.63 eV off, against 1.03 eV for predicting no change, but among the metal oxides alone it was hardly better than predicting no change. Barriers for electrons failed the same check (1.6 eV off, no better than no change), and oxynitrides, the interface's own dipole and the other properties are unchecked.", "properties": {"barrier for holes": {"bar": "missed, with an error in a change of 0.63 eV, where 0.5 was allowed and predicting no change gives 1.03", "least_change_taken_as_resolved": "0.65 eV"}}, "failed": {"barrier for electrons": "an error in a change of 1.63 eV, against a bar of 0.50 and 1.60 for predicting no change"}}, "known_limit": "Against 12 measured cases on GaN and SiC, ten of this method's conduction edges were within about 0.8 eV, as often high as low. MgO's was about 3 eV too low, and that of an oxide of Al and Ti 1.5 eV too high. So a change in the barrier for electrons between insulators was no better than predicting none. Where our DFT code holds a lanthanide's 4f shell in the core, it uses pslibrary's PAW files with an added f projector. That projector was set by agreement with VASP, so a repeat in VASP isn't wholly independent.", "caveats": ["The learned potential treated Ho as Y. DFT has Ho with its 4f shell in the core, so the edges leave out any 4f levels.", "By our own rule, a cell is partly crystallised if its cations' strongest Bragg peak is over half a perfect crystal's. Glassy ones have 0.15 to 0.4 of it, and some lie between.", "The hybrid's gaps of these glasses can miss those of real films by about 2 eV either way. Silica's is 9.9 eV against a measured 8.9 (Afanas'ev and Stesmans, 2000), and MgO's barriers on GaN are 2.3 eV for holes and 0.1 for electrons, against a measured 1.2 and 2.8 (Supardan and colleagues, 2019)."], "quench_ps": 13.8, "partly_crystallised": false, "strongest_bragg_peak_of_the_cations": 0.286, "barriers_ev": {"electrons": 0.389, "holes": 2.334}, "r2scan_gap_at_one_k_point_ev": 2.079, "largest_force_left_ev_angstrom": 0.066, "structure_from_learned_potential": {"lattice_angstrom": [[9.228, 5.328, 0.0], [-9.228, 5.328, 0.0], [0.0, 0.0, 45.3]], "sites_fractional": [["Si", 0.995, 0.4946, 0.6061], ["Si", 0.1651, 0.8331, 0.6055], ["Si", 0.0058, 0.0022, 0.6064], ["Si", 0.162, 0.332, 0.6061], ["Si", 0.3326, 0.6729, 0.6056], ["Si", 0.3354, 0.1711, 0.6053], ["Si", 0.4885, 0.4996, 0.6061], ["Si", 0.6613, 0.8333, 0.6064], ["Si", 0.5, 0.0051, 0.6035], ["Si", 0.6634, 0.3415, 0.6057], ["Si", 0.8357, 0.6706, 0.6053], ["Si", 0.8326, 0.1673, 0.6058], ["C", 0.1632, 0.6652, 0.5922], ["C", 0.3314, 0.0008, 0.5911], ["C", 0.167, 0.1685, 0.5915], ["C", 0.3275, 0.503, 0.5916], ["C", 0.4993, 0.8363, 0.591], ["C", 0.498, 0.3385, 0.5911], ["C", 0.6633, 0.6665, 0.593], ["C", 0.8331, 0.9987, 0.593], ["C", 0.6673, 0.173, 0.5919], ["C", 0.8331, 0.5028, 0.5915], ["C", 0.0006, 0.8355, 0.5913], ["C", 0.997, 0.3316, 0.5912], ["Si", 0.1659, 0.666, 0.5499], ["Si", 0.3326, 1.0, 0.5495], ["Si", 0.1665, 0.1669, 0.5498], ["Si", 0.3321, 0.5004, 0.5498], ["Si", 0.4999, 0.8335, 0.5493], ["Si", 0.4997, 0.3345, 0.5496], ["Si", 0.666, 0.6665, 0.5502], ["Si", 0.8335, 0.9996, 0.5503], ["Si", 0.6671, 0.1684, 0.5497], ["Si", 0.8333, 0.5004, 0.5497], ["Si", 0.0002, 0.8339, 0.5496], ["Si", 0.9994, 0.333, 0.5497], ["C", 0.1667, 0.5, 0.5356], ["C", 0.3333, 0.8333, 0.5356], ["C", 0.1667, 1.0, 0.5356], ["C", 0.3333, 0.3333, 0.5356], ["C", 0.5, 0.6667, 0.5356], ["C", 0.5, 0.1667, 0.5356], ["C", 0.6667, 0.5, 0.5356], ["C", 0.8333, 0.8333, 0.5356], ["C", 0.6667, 1.0, 0.5356], ["C", 0.8333, 0.3333, 0.5356], ["C", 0.0, 0.6667, 0.5356], ["C", 0.0, 0.1667, 0.5356], ["Si", 0.1667, 0.5, 0.4938], ["Si", 0.3333, 0.8333, 0.4938], ["Si", 0.1667, 1.0, 0.4938], ["Si", 0.3333, 0.3333, 0.4938], ["Si", 0.5, 0.6667, 0.4938], ["Si", 0.5, 0.1667, 0.4938], ["Si", 0.6667, 0.5, 0.4938], ["Si", 0.8333, 0.8333, 0.4938], ["Si", 0.6667, 1.0, 0.4938], ["Si", 0.8333, 0.3333, 0.4938], ["Si", 0.0, 0.6667, 0.4938], ["Si", 0.0, 0.1667, 0.4938], ["C", 0.1667, 0.6667, 0.4799], ["C", 0.3333, 0.0, 0.4799], ["C", 0.1667, 0.1667, 0.4799], ["C", 0.3333, 0.5, 0.4799], ["C", 0.5, 0.8333, 0.4799], ["C", 0.5, 0.3333, 0.4799], ["C", 0.6667, 0.6667, 0.4799], ["C", 0.8333, 0.0, 0.4799], ["C", 0.6667, 0.1667, 0.4799], ["C", 0.8333, 0.5, 0.4799], ["C", 0.0, 0.8333, 0.4799], ["C", 0.0, 0.3333, 0.4799], ["Si", 0.1667, 0.6667, 0.4382], ["Si", 0.3333, 0.0, 0.4382], ["Si", 0.1667, 0.1667, 0.4382], ["Si", 0.3333, 0.5, 0.4382], ["Si", 0.5, 0.8333, 0.4382], ["Si", 0.5, 0.3333, 0.4382], ["Si", 0.6667, 0.6667, 0.4382], ["Si", 0.8333, 0.0, 0.4382], ["Si", 0.6667, 0.1667, 0.4382], ["Si", 0.8333, 0.5, 0.4382], ["Si", 0.0, 0.8333, 0.4382], ["Si", 0.0, 0.3333, 0.4382], ["C", 1.0, 0.5, 0.4244], ["C", 0.1667, 0.8333, 0.4244], ["C", 0.0, 0.0, 0.4244], ["C", 0.1667, 0.3333, 0.4244], ["C", 0.3333, 0.6667, 0.4244], ["C", 0.3333, 0.1667, 0.4244], ["C", 0.5, 0.5, 0.4244], ["C", 0.6667, 0.8333, 0.4244], ["C", 0.5, 1.0, 0.4244], ["C", 0.6667, 0.3333, 0.4244], ["C", 0.8333, 0.6667, 0.4244], ["C", 0.8333, 0.1667, 0.4244], ["Si", 1.0, 0.5, 0.3826], ["Si", 0.1667, 0.8333, 0.3826], ["Si", 0.0, 0.0, 0.3826], ["Si", 0.1667, 0.3333, 0.3826], ["Si", 0.3333, 0.6667, 0.3826], ["Si", 0.3333, 0.1667, 0.3826], ["Si", 0.5, 0.5, 0.3826], ["Si", 0.6667, 0.8333, 0.3826], ["Si", 0.5, 1.0, 0.3826], ["Si", 0.6667, 0.3333, 0.3826], ["Si", 0.8333, 0.6667, 0.3826], ["Si", 0.8333, 0.1667, 0.3826], ["C", 0.1667, 0.6667, 0.3687], ["C", 0.3333, 0.0, 0.3687], ["C", 0.1667, 0.1667, 0.3687], ["C", 0.3333, 0.5, 0.3687], ["C", 0.5, 0.8333, 0.3687], ["C", 0.5, 0.3333, 0.3687], ["C", 0.6667, 0.6667, 0.3687], ["C", 0.8333, 0.0, 0.3687], ["C", 0.6667, 0.1667, 0.3687], ["C", 0.8333, 0.5, 0.3687], ["C", 0.0, 0.8333, 0.3687], ["C", 0.0, 0.3333, 0.3687], ["H", 0.1667, 0.6667, 0.3451], ["H", 0.3333, 0.0, 0.3451], ["H", 0.1667, 0.1667, 0.3451], ["H", 0.3333, 0.5, 0.3451], ["H", 0.5, 0.8333, 0.3451], ["H", 0.5, 0.3333, 0.3451], ["H", 0.6667, 0.6667, 0.3451], ["H", 0.8333, 0.0, 0.3451], ["H", 0.6667, 0.1667, 0.3451], ["H", 0.8333, 0.5, 0.3451], ["H", 0.0, 0.8333, 0.3451], ["H", 0.0, 0.3333, 0.3451], ["Si", 0.9993, 0.5022, 0.9994], ["Si", 0.1676, 0.8346, 0.001], ["Si", 0.0013, 0.0084, 0.9997], ["Si", 0.1713, 0.3365, 0.0002], ["Si", 0.3331, 0.6659, 0.0024], ["Si", 0.3365, 0.1688, 0.0012], ["Si", 0.5013, 0.5024, 0.0006], ["Si", 0.67, 0.8351, 0.9968], ["Si", 0.4985, 0.9974, 0.9992], ["Si", 0.6712, 0.3363, 0.0001], ["Si", 0.839, 0.6714, 0.9996], ["Si", 0.8353, 0.1692, 0.9992], ["C", 0.1658, 0.667, 0.0145], ["C", 0.335, 0.0016, 0.0138], ["C", 0.1705, 0.1702, 0.0143], ["C", 0.335, 0.5008, 0.0148], ["C", 0.5024, 0.8339, 0.0135], ["C", 0.5032, 0.3356, 0.0138], ["C", 0.6694, 0.6688, 0.0125], ["C", 0.8327, 0.0021, 0.0134], ["C", 0.6665, 0.1659, 0.0128], ["C", 0.8351, 0.5031, 0.0143], ["C", 0.0028, 0.8399, 0.0136], ["C", 0.0028, 0.3359, 0.0131], ["Si", 0.1659, 0.6663, 0.0559], ["Si", 0.3337, 0.0002, 0.0557], ["Si", 0.167, 0.1671, 0.0558], ["Si", 0.3334, 0.4999, 0.0561], ["Si", 0.5013, 0.8339, 0.0552], ["Si", 0.5009, 0.334, 0.0556], ["Si", 0.6673, 0.6674, 0.0549], ["Si", 0.8327, 0.0001, 0.055], ["Si", 0.6666, 0.1661, 0.0551], ["Si", 0.8336, 0.5007, 0.0556], ["Si", 0.0003, 0.8347, 0.0554], ["Si", 0.0005, 0.3337, 0.0552], ["C", 0.1667, 0.5, 0.0694], ["C", 0.3333, 0.8333, 0.0694], ["C", 0.1667, 1.0, 0.0694], ["C", 0.3333, 0.3333, 0.0694], ["C", 0.5, 0.6667, 0.0694], ["C", 0.5, 0.1667, 0.0694], ["C", 0.6667, 0.5, 0.0694], ["C", 0.8333, 0.8333, 0.0694], ["C", 0.6667, 1.0, 0.0694], ["C", 0.8333, 0.3333, 0.0694], ["C", 0.0, 0.6667, 0.0694], ["C", 0.0, 0.1667, 0.0694], ["Si", 0.1667, 0.5, 0.1112], ["Si", 0.3333, 0.8333, 0.1112], ["Si", 0.1667, 1.0, 0.1112], ["Si", 0.3333, 0.3333, 0.1112], ["Si", 0.5, 0.6667, 0.1112], ["Si", 0.5, 0.1667, 0.1112], ["Si", 0.6667, 0.5, 0.1112], ["Si", 0.8333, 0.8333, 0.1112], ["Si", 0.6667, 1.0, 0.1112], ["Si", 0.8333, 0.3333, 0.1112], ["Si", 0.0, 0.6667, 0.1112], ["Si", 0.0, 0.1667, 0.1112], ["C", 0.1667, 0.6667, 0.1251], ["C", 0.3333, 0.0, 0.1251], ["C", 0.1667, 0.1667, 0.1251], ["C", 0.3333, 0.5, 0.1251], ["C", 0.5, 0.8333, 0.1251], ["C", 0.5, 0.3333, 0.1251], ["C", 0.6667, 0.6667, 0.1251], ["C", 0.8333, 0.0, 0.1251], ["C", 0.6667, 0.1667, 0.1251], ["C", 0.8333, 0.5, 0.1251], ["C", 0.0, 0.8333, 0.1251], ["C", 0.0, 0.3333, 0.1251], ["Si", 0.1667, 0.6667, 0.1668], ["Si", 0.3333, 0.0, 0.1668], ["Si", 0.1667, 0.1667, 0.1668], ["Si", 0.3333, 0.5, 0.1668], ["Si", 0.5, 0.8333, 0.1668], ["Si", 0.5, 0.3333, 0.1668], ["Si", 0.6667, 0.6667, 0.1668], ["Si", 0.8333, 0.0, 0.1668], ["Si", 0.6667, 0.1667, 0.1668], ["Si", 0.8333, 0.5, 0.1668], ["Si", 0.0, 0.8333, 0.1668], ["Si", 0.0, 0.3333, 0.1668], ["C", 1.0, 0.5, 0.1805], ["C", 0.1667, 0.8333, 0.1805], ["C", 0.0, 0.0, 0.1805], ["C", 0.1667, 0.3333, 0.1805], ["C", 0.3333, 0.6667, 0.1805], ["C", 0.3333, 0.1667, 0.1805], ["C", 0.5, 0.5, 0.1805], ["C", 0.6667, 0.8333, 0.1805], ["C", 0.5, 1.0, 0.1805], ["C", 0.6667, 0.3333, 0.1805], ["C", 0.8333, 0.6667, 0.1805], ["C", 0.8333, 0.1667, 0.1805], ["Si", 1.0, 0.5, 0.2223], ["Si", 0.1667, 0.8333, 0.2223], ["Si", 0.0, 0.0, 0.2223], ["Si", 0.1667, 0.3333, 0.2223], ["Si", 0.3333, 0.6667, 0.2223], ["Si", 0.3333, 0.1667, 0.2223], ["Si", 0.5, 0.5, 0.2223], ["Si", 0.6667, 0.8333, 0.2223], ["Si", 0.5, 1.0, 0.2223], ["Si", 0.6667, 0.3333, 0.2223], ["Si", 0.8333, 0.6667, 0.2223], ["Si", 0.8333, 0.1667, 0.2223], ["C", 0.1667, 0.6667, 0.2363], ["C", 0.3333, 0.0, 0.2363], ["C", 0.1667, 0.1667, 0.2363], ["C", 0.3333, 0.5, 0.2363], ["C", 0.5, 0.8333, 0.2363], ["C", 0.5, 0.3333, 0.2363], ["C", 0.6667, 0.6667, 0.2363], ["C", 0.8333, 0.0, 0.2363], ["C", 0.6667, 0.1667, 0.2363], ["C", 0.8333, 0.5, 0.2363], ["C", 0.0, 0.8333, 0.2363], ["C", 0.0, 0.3333, 0.2363], ["H", 0.1667, 0.6667, 0.2599], ["H", 0.3333, 0.0, 0.2599], ["H", 0.1667, 0.1667, 0.2599], ["H", 0.3333, 0.5, 0.2599], ["H", 0.5, 0.8333, 0.2599], ["H", 0.5, 0.3333, 0.2599], ["H", 0.6667, 0.6667, 0.2599], ["H", 0.8333, 0.0, 0.2599], ["H", 0.6667, 0.1667, 0.2599], ["H", 0.8333, 0.5, 0.2599], ["H", 0.0, 0.8333, 0.2599], ["H", 0.0, 0.3333, 0.2599], ["O", 0.2315, 0.4112, 0.7198], ["Ta", 0.6633, 0.4066, 0.7333], ["Ta", 0.5702, 0.9825, 0.8461], ["O", 0.1906, 0.7312, 0.9153], ["Ho", 0.0061, 0.6487, 0.6721], ["Ho", 0.2196, 0.7935, 0.7321], ["O", 0.6759, 0.8353, 0.9614], ["Ho", 0.943, 0.8889, 0.737], ["O", 0.1718, 0.8256, 0.9649], ["O", 0.8476, 0.9889, 0.7807], ["O", 0.4749, 0.6371, 0.7697], ["Ta", 0.4844, 0.8724, 0.6701], ["O", 0.6638, 0.269, 0.906], ["O", 0.7559, 0.4517, 0.8576], ["O", 0.1492, 0.6902, 0.8119], ["O", 0.0196, 0.0014, 0.643], ["O", 0.8796, 0.6721, 0.8157], ["O", 0.6477, 0.2311, 0.7242], ["O", 0.7778, 0.4853, 0.6958], ["O", 0.6615, 0.359, 0.6419], ["Ta", 0.0318, 0.1599, 0.8022], ["O", 0.4778, 0.4864, 0.9645], ["O", 0.0533, 0.0582, 0.8326], ["O", 0.1095, 0.5811, 0.7591], ["O", 0.4552, 0.7026, 0.6972], ["O", 0.3448, 0.9994, 0.7579], ["O", 0.138, 0.5898, 0.7015], ["O", 0.4822, 0.7912, 0.9141], ["O", 0.9585, 0.3156, 0.9164], ["Ho", 0.7048, 0.831, 0.912], ["O", 0.2798, 0.1448, 0.713], ["O", 0.3548, 0.9047, 0.6914], ["Ho", 0.7824, 0.1116, 0.7367], ["O", 0.9006, 0.0363, 0.9075], ["O", 0.8675, 0.6879, 0.964], ["O", 0.984, 0.4806, 0.6423], ["O", 0.5482, 0.496, 0.7159], ["O", 0.8167, 0.5072, 0.7581], ["Ta", 0.3166, 0.152, 0.7521], ["O", 0.3244, 0.6587, 0.9661], ["Ta", 0.1922, 0.6942, 0.8514], ["O", 0.1593, 0.8274, 0.6418], ["O", 0.9187, 0.3111, 0.7069], ["O", 0.1862, 0.2241, 0.9145], ["O", 0.581, 0.9207, 0.8074], ["O", 0.0038, 0.0422, 0.9645], ["O", 0.8492, 0.1885, 0.9628], ["O", 0.3706, 0.1486, 0.8717], ["O", 0.4739, 0.9745, 0.9631], ["O", 0.4911, 0.3812, 0.9091], ["Ho", 0.1232, 0.0041, 0.8741], ["O", 0.1062, 0.8035, 0.8635], ["O", 0.8446, 0.6761, 0.642], ["Ta", 0.3548, 0.3264, 0.9395], ["O", 0.1962, 0.3363, 0.8072], ["O", 0.4963, 0.3222, 0.7614], ["Ta", 0.0002, 0.175, 0.9345], ["O", 0.83, 0.1615, 0.6421], ["Ta", 0.0141, 0.7202, 0.934], ["Ho", 0.2177, 0.0178, 0.6714], ["O", 0.1849, 0.3342, 0.9635], ["Ho", 0.2646, 0.4965, 0.6726], ["O", 0.0315, 0.4931, 0.8595], ["Ho", 0.3948, 0.5245, 0.8172], ["Ta", 0.8652, 0.349, 0.8408], ["O", 0.6124, 0.8788, 0.7456], ["O", 0.3285, 0.6254, 0.8473], ["Ta", 0.5713, 0.6822, 0.7279], ["O", 0.4666, 0.5011, 0.6424], ["O", 0.3449, 0.1821, 0.9641], ["Ho", 0.8423, 0.9875, 0.6698], ["O", 0.7356, 0.7251, 0.7572], ["O", 0.9855, 0.5036, 0.9635], ["O", 0.9815, 0.272, 0.7627], ["O", 0.6404, 0.7007, 0.8189], ["O", 0.6454, 0.1901, 0.8498], ["O", 0.7346, 0.7661, 0.7006], ["O", 0.381, 0.8879, 0.8575], ["Ta", 0.7287, 0.6129, 0.844], ["O", 0.8831, 0.425, 0.8049], ["Ta", 0.9831, 0.6272, 0.786], ["Ta", 0.6592, 0.8218, 0.7845], ["O", 0.1572, 0.3317, 0.6417], ["Ta", 0.359, 0.8033, 0.9389], ["Ta", 0.0748, 0.4201, 0.7329], ["O", 0.6572, 0.017, 0.6893], ["Ta", 0.5511, 0.3039, 0.8759], ["O", 0.6678, 0.933, 0.8708], ["O", 0.9002, 0.2002, 0.8284], ["O", 0.0156, 0.8679, 0.915], ["O", 0.3445, 0.6955, 0.6428], ["O", 0.8808, 0.5413, 0.915], ["O", 0.9215, 0.0509, 0.714], ["Ho", 0.7507, 0.2672, 0.6728], ["O", 0.6859, 0.3387, 0.9643], ["O", 0.6458, 0.8328, 0.6433], ["O", 0.0656, 0.8316, 0.7044], ["O", 0.1369, 0.105, 0.7703], ["Ho", 0.6535, 0.5614, 0.6684], ["O", 0.5258, 0.4471, 0.8482], ["O", 0.3456, 0.1732, 0.6407], ["Ta", 0.8231, 0.3625, 0.9331], ["O", 0.0514, 0.7951, 0.7642], ["O", 0.5045, 0.005, 0.64], ["O", 0.7634, 0.7161, 0.8775]]}, "structure_after_r2scan": {"lattice_angstrom": [[9.228, 5.328, 0.0], [-9.228, 5.328, 0.0], [0.0, 0.0, 45.3]], "sites_fractional": [["Si", 0.9932, 0.4918, 0.6057], ["Si", 0.1636, 0.8298, 0.6052], ["Si", 0.0058, 1.0, 0.6059], ["Si", 0.1618, 0.3305, 0.6055], ["Si", 0.3319, 0.6701, 0.6051], ["Si", 0.3339, 0.1678, 0.6053], ["Si", 0.4889, 0.4977, 0.6056], ["Si", 0.6607, 0.8317, 0.6057], ["Si", 0.4986, 0.0017, 0.6033], ["Si", 0.6628, 0.3366, 0.6053], ["Si", 0.8344, 0.6673, 0.6051], ["Si", 0.833, 0.1644, 0.6054], ["C", 0.1623, 0.6626, 0.592], ["C", 0.3304, 0.9982, 0.5911], ["C", 0.1668, 0.1669, 0.5913], ["C", 0.3278, 0.5012, 0.5913], ["C", 0.4982, 0.8341, 0.5906], ["C", 0.4974, 0.3354, 0.5912], ["C", 0.6631, 0.6649, 0.5928], ["C", 0.8331, 0.9967, 0.5926], ["C", 0.6666, 0.1692, 0.5918], ["C", 0.8315, 0.4998, 0.5912], ["C", 0.9995, 0.8327, 0.5911], ["C", 0.9964, 0.3297, 0.5909], ["Si", 0.1657, 0.6655, 0.5498], ["Si", 0.3324, 0.9994, 0.5495], ["Si", 0.1666, 0.1666, 0.5497], ["Si", 0.3321, 0.5001, 0.5496], ["Si", 0.4996, 0.8331, 0.5492], ["Si", 0.4995, 0.3339, 0.5496], ["Si", 0.666, 0.6662, 0.5501], ["Si", 0.8337, 0.9992, 0.55], ["Si", 0.6671, 0.1677, 0.5497], ["Si", 0.833, 0.4999, 0.5496], ["Si", 1.0, 0.8333, 0.5495], ["Si", 0.9993, 0.3326, 0.5495], ["C", 0.1667, 0.5, 0.5356], ["C", 0.3333, 0.8333, 0.5356], ["C", 0.1667, 1.0, 0.5356], ["C", 0.3333, 0.3333, 0.5356], ["C", 0.5, 0.6667, 0.5356], ["C", 0.5, 0.1667, 0.5356], ["C", 0.6667, 0.5, 0.5356], ["C", 0.8333, 0.8333, 0.5356], ["C", 0.6667, 1.0, 0.5356], ["C", 0.8333, 0.3333, 0.5356], ["C", 0.0, 0.6667, 0.5356], ["C", 0.0, 0.1667, 0.5356], ["Si", 0.1667, 0.5, 0.4938], ["Si", 0.3333, 0.8333, 0.4938], ["Si", 0.1667, 1.0, 0.4938], ["Si", 0.3333, 0.3333, 0.4938], ["Si", 0.5, 0.6667, 0.4938], ["Si", 0.5, 0.1667, 0.4938], ["Si", 0.6667, 0.5, 0.4938], ["Si", 0.8333, 0.8333, 0.4938], ["Si", 0.6667, 1.0, 0.4938], ["Si", 0.8333, 0.3333, 0.4938], ["Si", 0.0, 0.6667, 0.4938], ["Si", 0.0, 0.1667, 0.4938], ["C", 0.1667, 0.6667, 0.4799], ["C", 0.3333, 0.0, 0.4799], ["C", 0.1667, 0.1667, 0.4799], ["C", 0.3333, 0.5, 0.4799], ["C", 0.5, 0.8333, 0.4799], ["C", 0.5, 0.3333, 0.4799], ["C", 0.6667, 0.6667, 0.4799], ["C", 0.8333, 0.0, 0.4799], ["C", 0.6667, 0.1667, 0.4799], ["C", 0.8333, 0.5, 0.4799], ["C", 0.0, 0.8333, 0.4799], ["C", 0.0, 0.3333, 0.4799], ["Si", 0.1667, 0.6667, 0.4382], ["Si", 0.3333, 0.0, 0.4382], ["Si", 0.1667, 0.1667, 0.4382], ["Si", 0.3333, 0.5, 0.4382], ["Si", 0.5, 0.8333, 0.4382], ["Si", 0.5, 0.3333, 0.4382], ["Si", 0.6667, 0.6667, 0.4382], ["Si", 0.8333, 0.0, 0.4382], ["Si", 0.6667, 0.1667, 0.4382], ["Si", 0.8333, 0.5, 0.4382], ["Si", 0.0, 0.8333, 0.4382], ["Si", 0.0, 0.3333, 0.4382], ["C", 1.0, 0.5, 0.4244], ["C", 0.1667, 0.8333, 0.4244], ["C", 0.0, 0.0, 0.4244], ["C", 0.1667, 0.3333, 0.4244], ["C", 0.3333, 0.6667, 0.4244], ["C", 0.3333, 0.1667, 0.4244], ["C", 0.5, 0.5, 0.4244], ["C", 0.6667, 0.8333, 0.4244], ["C", 0.5, 1.0, 0.4244], ["C", 0.6667, 0.3333, 0.4244], ["C", 0.8333, 0.6667, 0.4244], ["C", 0.8333, 0.1667, 0.4244], ["Si", 1.0, 0.5, 0.3826], ["Si", 0.1667, 0.8333, 0.3826], ["Si", 0.0, 0.0, 0.3826], ["Si", 0.1667, 0.3333, 0.3826], ["Si", 0.3333, 0.6667, 0.3826], ["Si", 0.3333, 0.1667, 0.3826], ["Si", 0.5, 0.5, 0.3826], ["Si", 0.6667, 0.8333, 0.3826], ["Si", 0.5, 1.0, 0.3826], ["Si", 0.6667, 0.3333, 0.3826], ["Si", 0.8333, 0.6667, 0.3826], ["Si", 0.8333, 0.1667, 0.3826], ["C", 0.1667, 0.6667, 0.3687], ["C", 0.3333, 0.0, 0.3687], ["C", 0.1667, 0.1667, 0.3687], ["C", 0.3333, 0.5, 0.3687], ["C", 0.5, 0.8333, 0.3687], ["C", 0.5, 0.3333, 0.3687], ["C", 0.6667, 0.6667, 0.3687], ["C", 0.8333, 0.0, 0.3687], ["C", 0.6667, 0.1667, 0.3687], ["C", 0.8333, 0.5, 0.3687], ["C", 0.0, 0.8333, 0.3687], ["C", 0.0, 0.3333, 0.3687], ["H", 0.1667, 0.6667, 0.3451], ["H", 0.3333, 0.0, 0.3451], ["H", 0.1667, 0.1667, 0.3451], ["H", 0.3333, 0.5, 0.3451], ["H", 0.5, 0.8333, 0.3451], ["H", 0.5, 0.3333, 0.3451], ["H", 0.6667, 0.6667, 0.3451], ["H", 0.8333, 0.0, 0.3451], ["H", 0.6667, 0.1667, 0.3451], ["H", 0.8333, 0.5, 0.3451], ["H", 0.0, 0.8333, 0.3451], ["H", 0.0, 0.3333, 0.3451], ["Si", 0.0002, 0.5007, 0.9995], ["Si", 0.168, 0.8329, 0.0008], ["Si", 0.0011, 0.0053, 0.9998], ["Si", 0.1711, 0.3344, 0.0001], ["Si", 0.3338, 0.6645, 0.002], ["Si", 0.336, 0.1662, 0.0013], ["Si", 0.501, 0.5001, 1.0], ["Si", 0.6698, 0.8329, 0.9966], ["Si", 0.4988, 0.9963, 0.9992], ["Si", 0.6713, 0.3344, 0.9999], ["Si", 0.839, 0.6697, 0.999], ["Si", 0.8354, 0.1676, 0.9993], ["C", 0.1667, 0.6657, 0.0143], ["C", 0.335, 0.9999, 0.0137], ["C", 0.1702, 0.1681, 0.0141], ["C", 0.3353, 0.4994, 0.0143], ["C", 0.5026, 0.8326, 0.0132], ["C", 0.5032, 0.3339, 0.0134], ["C", 0.6693, 0.6666, 0.0121], ["C", 0.8327, 0.0003, 0.0132], ["C", 0.6667, 0.1646, 0.0127], ["C", 0.8354, 0.5018, 0.0139], ["C", 0.0028, 0.8376, 0.0133], ["C", 0.0031, 0.3344, 0.013], ["Si", 0.166, 0.6661, 0.0558], ["Si", 0.3335, 0.9999, 0.0556], ["Si", 0.167, 0.1668, 0.0557], ["Si", 0.3335, 0.4996, 0.0559], ["Si", 0.5013, 0.8336, 0.0551], ["Si", 0.5009, 0.3337, 0.0555], ["Si", 0.6672, 0.6667, 0.0547], ["Si", 0.8325, 0.9997, 0.055], ["Si", 0.6665, 0.1656, 0.0551], ["Si", 0.8336, 0.5005, 0.0554], ["Si", 0.0003, 0.8342, 0.0553], ["Si", 0.0007, 0.3335, 0.0552], ["C", 0.1667, 0.5, 0.0694], ["C", 0.3333, 0.8333, 0.0694], ["C", 0.1667, 1.0, 0.0694], ["C", 0.3333, 0.3333, 0.0694], ["C", 0.5, 0.6667, 0.0694], ["C", 0.5, 0.1667, 0.0694], ["C", 0.6667, 0.5, 0.0694], ["C", 0.8333, 0.8333, 0.0694], ["C", 0.6667, 1.0, 0.0694], ["C", 0.8333, 0.3333, 0.0694], ["C", 0.0, 0.6667, 0.0694], ["C", 0.0, 0.1667, 0.0694], ["Si", 0.1667, 0.5, 0.1112], ["Si", 0.3333, 0.8333, 0.1112], ["Si", 0.1667, 1.0, 0.1112], ["Si", 0.3333, 0.3333, 0.1112], ["Si", 0.5, 0.6667, 0.1112], ["Si", 0.5, 0.1667, 0.1112], ["Si", 0.6667, 0.5, 0.1112], ["Si", 0.8333, 0.8333, 0.1112], ["Si", 0.6667, 1.0, 0.1112], ["Si", 0.8333, 0.3333, 0.1112], ["Si", 0.0, 0.6667, 0.1112], ["Si", 0.0, 0.1667, 0.1112], ["C", 0.1667, 0.6667, 0.1251], ["C", 0.3333, 0.0, 0.1251], ["C", 0.1667, 0.1667, 0.1251], ["C", 0.3333, 0.5, 0.1251], ["C", 0.5, 0.8333, 0.1251], ["C", 0.5, 0.3333, 0.1251], ["C", 0.6667, 0.6667, 0.1251], ["C", 0.8333, 0.0, 0.1251], ["C", 0.6667, 0.1667, 0.1251], ["C", 0.8333, 0.5, 0.1251], ["C", 0.0, 0.8333, 0.1251], ["C", 0.0, 0.3333, 0.1251], ["Si", 0.1667, 0.6667, 0.1668], ["Si", 0.3333, 0.0, 0.1668], ["Si", 0.1667, 0.1667, 0.1668], ["Si", 0.3333, 0.5, 0.1668], ["Si", 0.5, 0.8333, 0.1668], ["Si", 0.5, 0.3333, 0.1668], ["Si", 0.6667, 0.6667, 0.1668], ["Si", 0.8333, 0.0, 0.1668], ["Si", 0.6667, 0.1667, 0.1668], ["Si", 0.8333, 0.5, 0.1668], ["Si", 0.0, 0.8333, 0.1668], ["Si", 0.0, 0.3333, 0.1668], ["C", 1.0, 0.5, 0.1805], ["C", 0.1667, 0.8333, 0.1805], ["C", 0.0, 0.0, 0.1805], ["C", 0.1667, 0.3333, 0.1805], ["C", 0.3333, 0.6667, 0.1805], ["C", 0.3333, 0.1667, 0.1805], ["C", 0.5, 0.5, 0.1805], ["C", 0.6667, 0.8333, 0.1805], ["C", 0.5, 1.0, 0.1805], ["C", 0.6667, 0.3333, 0.1805], ["C", 0.8333, 0.6667, 0.1805], ["C", 0.8333, 0.1667, 0.1805], ["Si", 1.0, 0.5, 0.2223], ["Si", 0.1667, 0.8333, 0.2223], ["Si", 0.0, 0.0, 0.2223], ["Si", 0.1667, 0.3333, 0.2223], ["Si", 0.3333, 0.6667, 0.2223], ["Si", 0.3333, 0.1667, 0.2223], ["Si", 0.5, 0.5, 0.2223], ["Si", 0.6667, 0.8333, 0.2223], ["Si", 0.5, 1.0, 0.2223], ["Si", 0.6667, 0.3333, 0.2223], ["Si", 0.8333, 0.6667, 0.2223], ["Si", 0.8333, 0.1667, 0.2223], ["C", 0.1667, 0.6667, 0.2363], ["C", 0.3333, 0.0, 0.2363], ["C", 0.1667, 0.1667, 0.2363], ["C", 0.3333, 0.5, 0.2363], ["C", 0.5, 0.8333, 0.2363], ["C", 0.5, 0.3333, 0.2363], ["C", 0.6667, 0.6667, 0.2363], ["C", 0.8333, 0.0, 0.2363], ["C", 0.6667, 0.1667, 0.2363], ["C", 0.8333, 0.5, 0.2363], ["C", 0.0, 0.8333, 0.2363], ["C", 0.0, 0.3333, 0.2363], ["H", 0.1667, 0.6667, 0.2599], ["H", 0.3333, 0.0, 0.2599], ["H", 0.1667, 0.1667, 0.2599], ["H", 0.3333, 0.5, 0.2599], ["H", 0.5, 0.8333, 0.2599], ["H", 0.5, 0.3333, 0.2599], ["H", 0.6667, 0.6667, 0.2599], ["H", 0.8333, 0.0, 0.2599], ["H", 0.6667, 0.1667, 0.2599], ["H", 0.8333, 0.5, 0.2599], ["H", 0.0, 0.8333, 0.2599], ["H", 0.0, 0.3333, 0.2599], ["O", 0.2357, 0.3985, 0.7175], ["Ta", 0.6706, 0.3971, 0.7329], ["Ta", 0.5796, 0.9608, 0.8452], ["O", 0.1933, 0.7241, 0.9155], ["Ho", 0.007, 0.6431, 0.6717], ["Ho", 0.2186, 0.7763, 0.7311], ["O", 0.6743, 0.8302, 0.9612], ["Ho", 0.9605, 0.8893, 0.7401], ["O", 0.1735, 0.8232, 0.9645], ["O", 0.8576, 0.9691, 0.7794], ["O", 0.4823, 0.6237, 0.7724], ["Ta", 0.486, 0.8664, 0.6695], ["O", 0.6675, 0.2549, 0.9067], ["O", 0.7589, 0.4287, 0.858], ["O", 0.1579, 0.6656, 0.811], ["O", 0.0205, 0.9972, 0.6425], ["O", 0.8856, 0.649, 0.8162], ["O", 0.6532, 0.2223, 0.7229], ["O", 0.787, 0.4753, 0.6953], ["O", 0.6612, 0.3487, 0.6418], ["Ta", 0.0366, 0.1389, 0.8013], ["O", 0.4781, 0.4811, 0.9635], ["O", 0.0647, 0.037, 0.8308], ["O", 0.1128, 0.5631, 0.7578], ["O", 0.4584, 0.6957, 0.6961], ["O", 0.3497, 0.9854, 0.7546], ["O", 0.1366, 0.5751, 0.7], ["O", 0.485, 0.7906, 0.914], ["O", 0.9603, 0.3067, 0.9157], ["Ho", 0.7006, 0.8128, 0.9125], ["O", 0.2983, 0.1444, 0.7113], ["O", 0.3508, 0.8915, 0.6905], ["Ho", 0.7853, 0.0952, 0.7358], ["O", 0.8861, 0.0214, 0.909], ["O", 0.8676, 0.6852, 0.9632], ["O", 0.9778, 0.475, 0.6418], ["O", 0.5567, 0.4865, 0.7147], ["O", 0.824, 0.4905, 0.7581], ["Ta", 0.3256, 0.141, 0.7505], ["O", 0.3271, 0.6555, 0.9655], ["Ta", 0.2005, 0.6708, 0.8505], ["O", 0.1559, 0.8212, 0.6415], ["O", 0.9216, 0.2918, 0.7059], ["O", 0.1817, 0.2121, 0.9143], ["O", 0.5962, 0.9094, 0.806], ["O", 0.003, 0.0335, 0.9643], ["O", 0.8495, 0.1865, 0.9626], ["O", 0.3793, 0.1258, 0.8711], ["O", 0.4765, 0.9749, 0.9628], ["O", 0.4838, 0.3606, 0.9084], ["Ho", 0.137, 0.9828, 0.8718], ["O", 0.1159, 0.7842, 0.8609], ["O", 0.8412, 0.6675, 0.6418], ["Ta", 0.3499, 0.3181, 0.9399], ["O", 0.2093, 0.3114, 0.8038], ["O", 0.504, 0.3107, 0.7608], ["Ta", 0.9979, 0.1633, 0.9344], ["O", 0.8317, 0.155, 0.6417], ["Ta", 0.0157, 0.7124, 0.9341], ["Ho", 0.2155, 0.0091, 0.671], ["O", 0.184, 0.3286, 0.9631], ["Ho", 0.2713, 0.4927, 0.6717], ["O", 0.0386, 0.4733, 0.8592], ["Ho", 0.4036, 0.4999, 0.8164], ["Ta", 0.87, 0.327, 0.8414], ["O", 0.6187, 0.8605, 0.7443], ["O", 0.3353, 0.6009, 0.846], ["Ta", 0.59, 0.6813, 0.7238], ["O", 0.4691, 0.4984, 0.642], ["O", 0.3414, 0.1742, 0.9638], ["Ho", 0.842, 0.9779, 0.6686], ["O", 0.7443, 0.7124, 0.7541], ["O", 0.9894, 0.5019, 0.9632], ["O", 0.9866, 0.2532, 0.7611], ["O", 0.651, 0.6799, 0.8186], ["O", 0.6555, 0.1669, 0.85], ["O", 0.7337, 0.7512, 0.6953], ["O", 0.3882, 0.8649, 0.855], ["Ta", 0.7351, 0.5934, 0.845], ["O", 0.8848, 0.4014, 0.8054], ["Ta", 0.9884, 0.6059, 0.7861], ["Ta", 0.6604, 0.795, 0.7841], ["O", 0.1573, 0.3316, 0.6411], ["Ta", 0.3626, 0.8025, 0.9393], ["Ta", 0.0785, 0.4034, 0.7315], ["O", 0.6602, 0.0104, 0.6889], ["Ta", 0.5549, 0.2872, 0.8773], ["O", 0.6715, 0.9019, 0.8692], ["O", 0.9137, 0.1843, 0.8274], ["O", 0.0225, 0.8574, 0.9124], ["O", 0.3439, 0.69, 0.6422], ["O", 0.8843, 0.532, 0.915], ["O", 0.9173, 0.0281, 0.7133], ["Ho", 0.7582, 0.2605, 0.6725], ["O", 0.6874, 0.3356, 0.964], ["O", 0.6444, 0.8342, 0.6423], ["O", 0.0697, 0.8236, 0.7053], ["O", 0.1393, 0.0831, 0.7673], ["Ho", 0.651, 0.5319, 0.6669], ["O", 0.5323, 0.4264, 0.8476], ["O", 0.3417, 0.1662, 0.6407], ["Ta", 0.8284, 0.3545, 0.9343], ["O", 0.057, 0.7752, 0.7648], ["O", 0.5019, 0.9995, 0.6398], ["O", 0.7611, 0.6935, 0.8786]]}, "definitions": "The barrier for holes is the channel's valence edge less the insulator's, and that for electrons is the insulator's conduction edge less the channel's. By our own rule, the glass's valence edge passes over one filled level for every 20 anions, which in oxides usually puts it 0.2 to 0.7 eV under the highest, and with nitrogen can put it further. Its conduction edge passes over up to as many empty levels that are spread over fewer than ten atoms.", "run_times": ["r²SCAN and HSE06 on the channel's crystal in our DFT code (8 atoms): 8 s on 16 vCPUs (Intel Xeon).", "melt, quench and vibrations of the glass with PET-MAD, 6 runs (93 atoms): 1,452 to 2,060 s each on 4 vCPUs (AMD EPYC).", "r²SCAN relaxation of the glass in our DFT code, 6 runs (93 atoms): 147 to 816 s each on 16 vCPUs (AMD EPYC, Intel Xeon).", "levels of the glass in our DFT code, once with HSE06 and twice with dielectric-dependent PBE0, 6 runs (93 atoms): 201 to 364 s each on 16 vCPUs (AMD EPYC, Intel Xeon).", "melt and quench of the insulator on the channel with PET-MAD, 10 runs (273 atoms): 1,102 to 1,738 s each on 16 vCPUs (AMD EPYC).", "r²SCAN relaxation of the stack in our DFT code, 10 runs (369 atoms): 293 to 980 s each on 16 vCPUs (Intel Xeon)."]}